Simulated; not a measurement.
{"formula": "Bi2(SO4)3", "space_group": "P2_1/c", "property": "refractive index and optical absorption", "method": {"name": "r²SCAN by independent particles, moved to HSE06's gap, without excitons, local fields, phonons or spin–orbit coupling", "program": "dft", "known_error": "In our tests on 54 crystals with direct gaps over 1.2 eV, it missed the refractive index measured below the gap by 3% on average, while Abbe numbers were about a quarter too high, and absorption near the edge was often only half the measured."}, "notes": ["If p, d or f levels of Bi form a band edge, spin–orbit coupling mixes them, which can brighten a weak or forbidden transition, though not one that parity forbids, and can shrink the spread between polarisations.", "The onsets share the error of HSE06's gap. In our tests on 56 compounds of Tl, Pb or Bi, HSE06 without spin–orbit coupling missed the measured gap by 0.5 eV on average, and was usually too wide.", "The remaining notes are on the crystal's structure and ground state.", "With spin–orbit coupling a gap in r²SCAN is usually too narrow, so it needn't be nearer the real one than the gap without."], "caution": "Some of these results are doubtful; see the notes after them.", "structure": {"cell": {"a": 8.811, "b": 9.437, "c": 14.479, "beta": 121.81}, "sites": [["Bi", "4e", 0.1481, 0.0274, 0.3824], ["Bi", "4e", 0.3449, 0.0406, 0.117], ["S", "4e", 0.0237, 0.6352, 0.6304], ["S", "4e", 0.2542, 0.1059, 0.6612], ["S", "4e", 0.4472, 0.7596, 0.9916], ["O", "4e", 0.0404, 0.7278, 0.1845], ["O", "4e", 0.127, 0.5251, 0.7158], ["O", "4e", 0.123, 0.0778, 0.6939], ["O", "4e", 0.0984, 0.6406, 0.5606], ["O", "4e", 0.1681, 0.0949, 0.9336], ["O", "4e", 0.161, 0.0997, 0.5411], ["O", "4e", 0.2633, 0.7052, 0.9425], ["O", "4e", 0.3282, 0.2517, 0.2004], ["O", "4e", 0.3971, -0.0018, 0.7087], ["O", "4e", 0.4249, 0.146, 0.4452], ["O", "4e", 0.4721, 0.6919, 0.4026], ["O", "4e", 0.4769, 0.6201, 0.5647]], "relaxed_in": "r²SCAN", "starting_structure": "a calculated one from the Alexandria database"}, "values": {"refractive_index_at_long_wavelengths": 1.76, "electronic_permittivity": 3.11, "refractive_index_at_589_nm": 1.79, "refractive_index_at_589_nm_by_polarisation": {"at 7° from c": 1.78, "nearly perpendicular to the bc plane": 1.8, "along b": 1.8}, "birefringence_at_long_wavelengths": 0.016, "birefringence_at_589_nm": 0.017, "abbe_number": 38, "onset_of_direct_absorption_at_1_per_μm_eV": 5.74, "onset_above_band_gap_eV": 0.11, "onset_of_direct_absorption_at_10_per_μm_eV": 5.91, "direct_absorption_at_589_nm_per_μm": 0, "efficiency_of_an_ideal_solar_cell_0.5_μm_thick_by_direct_absorption_percent": 0.0}, "ground_state": {"method": "r²SCAN", "program": "dft", "energy_above_hull_meV_per_atom": 20, "magnetic_order": "none"}, "notes_on_the_results": {"notes": ["Every transition is moved up by 0.93 eV, which makes the least direct gap 5.73 eV, as in HSE06. The band gap in HSE06 is 5.63 eV, and without phonons nothing is absorbed between the two.", "The transition across r²SCAN's least direct gap, at Γ, is weak: its Kane energy 2|p|²/m is 0.47 eV, as a mean over polarisations. That is summed over the 2 transitions within about 0.03 eV of the lowest. The first transition at that point whose mean Kane energy is 1 eV or more lies 0.32 eV higher.", "Some polarisation reaches 1 per μm at 5.73 eV, and at 5.88 eV all of them do, a spread of 0.15 eV. The first polarisation lies at 12° from c and the last nearly perpendicular to the bc plane, 86° apart.", "Up to 13 eV, the mean ε₂, smoothed by 0.1 eV, has peaks of 3.5 at 7.1 eV and 3.5 at 8.6 eV.", "Spin–orbit coupling, which is left out, narrows the least direct gap by 1.13 eV, and may move the onsets by as much.", "The remaining notes are on the crystal's structure and ground state.", "The crystal's relaxation moved far from the starting structure.", "The crystal lies 20 meV per atom above another structure of this formula, one from the Materials Project in space group C2/c.", "The ground state's band edges weren't searched for again with spin–orbit coupling, so its gap with that may be too wide.", "Without spin–orbit coupling, a wide gap in r²SCAN of an oxide of Bi is typically within about 10% of the measured edge of absorption."]}, "run_times": {"this_property": ["HSE06 single point with band energies (68 atoms, 6 k-points, bands at 6 k-points): 56 s on 32 vCPUs (AMD EPYC).", "r²SCAN single point with independent-particle optics (68 atoms, 24 k-points, 12-point k-mesh for the optics, 452 bands, k·p interpolation between the k-points): 97 s on 16 vCPUs (AMD EPYC).", "r²SCAN single point with independent-particle optics (68 atoms, 24 k-points, 1 k-point for the optics, 132 empty bands): 54 s on 16 vCPUs (AMD EPYC).", "Together these used 70 vCPU-minutes."]}}